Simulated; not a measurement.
{"formula": "La2FeSn2", "space_group": "C2/m", "property": "orbital make-up of the electronic states", "method": {"name": "r²SCAN, with Löwdin's projections of the states", "program": "our DFT code", "known_error": "In our tests on 61 crystals, our DFT code and VASP agreed within 0.05 eV on a centre and 1 point on a share nine times in ten, but another choice of orbitals often changes a share by 10 to 60% of itself, and typically moves a centre by 0.1 eV, or by 0.3 for an early metal's d and 0.7 for a metal's p."}, "notes": ["Our DFT code projects the states on free atoms' orbitals, made orthogonal by Löwdin's method, and our own script averages over energy, so counts and shares are approximate.", "A shell's centre is the mean energy of the middle 80% of its filled states, over all its element's atoms, and its marks are the means around their 10% and 90% points. Its count includes its share of the bonds, so a formally empty shell has one too.", "Energies are from the Fermi level, and states are counted down to −12 eV, or −17 for La 5d, Sn 5s and Sn 5p. A shell may have gaps between its marks, so its centre is a mean and needn't be a level. Weight in a distant band can pull a mark far out, and the centre too.", "Densities of states are of both spins, and are converged to about 5%, except beside narrow peaks and in dips. Those at the Fermi level are averaged over about 0.1 eV, so beside a steep edge they take in its tail.", "The rest of the states lies in shells that aren't named, such as most elements' outer s, or in no orbital, as between the atoms. Most metals' empty p shells aren't projected on, so their neighbours' counts and shares take in part of that weight.", "The d shell of La is wide enough to take in part of the neighbours' states, so its weight in the filled states and at the Fermi level can be too high.", "The f shell of La is empty in the free atom, so its count is mixed in from other states, and its weight in the filled states and at the Fermi level depends much on the projection.", "These states are calculated without spin–orbit coupling, which would split Sn 5p.", "The remaining notes are on the crystal's structure and ground state.", "r²SCAN puts the magnetic metals Cr, Fe and Co too low in energy beside many of their compounds, so one that has been made can seem unstable, most of all where that element is among its competing phases.", "r²SCAN can give a metal moments that are too large, or that the real one lacks, and can choose the wrong order."], "caution": "The crystal's structure or ground state is in some doubt; see the notes after the results.", "structure": {"cell": {"a": 11.818, "b": 4.696, "c": 11.425, "beta": 118.77}, "sites": [["La", "4i", 0.0022, 0, 0.1684], ["La", "4i", 0.1865, 0, 0.6024], ["Fe", "4i", 0.2796, 0, 0.1333], ["Sn", "4i", 0.3424, 0, 0.9311], ["Sn", "4i", 0.4915, 0, 0.6293]], "relaxed_in": "r²SCAN", "starting_structure": "a guess, made by putting other elements into a structure that a learned potential had relaxed, and scaling its cell"}, "values": {"filled_shells": {"La 5d": {"electrons_per_atom": 2.2, "centre_eV": -1.81, "lower_mark_eV": -6.0, "upper_mark_eV": -0.3}, "La 4f": {"electrons_per_atom": 0.1, "centre_eV": -1.36, "lower_mark_eV": -4.1, "upper_mark_eV": -0.2}, "Fe 3d": {"electrons_per_atom": 6.6, "centre_eV": -2.88, "lower_mark_eV": -4.0, "upper_mark_eV": -0.7}, "Sn 5s": {"electrons_per_atom": 1.4, "centre_eV": -7.46, "lower_mark_eV": -8.5, "upper_mark_eV": -4.8}, "Sn 5p": {"electrons_per_atom": 3.0, "centre_eV": -2.15, "lower_mark_eV": -4.2, "upper_mark_eV": -0.8}}, "states_at_the_fermi_level_per_eV_per_atom": 0.47, "mean_states_per_eV_per_atom_in_ranges_from_the_fermi_level": {"−1.5 to 0 eV": 0.81, "−0.3 to 0 eV": 0.52, "0 to 0.3 eV": 0.48, "0 to 1.5 eV": 0.92}, "shares_at_the_fermi_level_percent": {"La 5d": 47, "Fe 3d": 26, "Sn 5p": 15, "La 4f": 5, "Sn 5s": 1, "the rest": 6}, "states_at_the_fermi_level_per_eV_per_atom_of_its_element": {"La 5d": 0.55, "La 4f": 0.056, "Fe 3d": 0.61, "Sn 5s": 0.012, "Sn 5p": 0.17}}, "ground_state": {"method": "r²SCAN", "program": "our DFT code", "energy_above_hull_meV_per_atom": 146, "magnetic_order": "antiferromagnetic"}, "notes_on_the_results": {"notes": ["Within 1.5 eV of the Fermi level the density of states, per eV and atom and averaged over about 0.1 eV, is highest (1.26) at the upper end of that range. Within 1.5 eV of the Fermi level it is lowest (0.45) at +0.05 eV.", "The remaining notes are on the crystal's structure and ground state.", "Against the structure on which the magnetic orders were first compared, the lowest one's relaxation strains the crystal by up to 1.1% and shifts atoms by up to 0.09 Å."]}, "run_times": {"this_property": ["Our DFT code, r²SCAN single point with density of states (20 atoms, 192 k-points, 900-point k-mesh for the density of states, spin-polarised): 4.4 min on 16 vCPUs (AMD EPYC)."]}}